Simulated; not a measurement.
{"formula": "IrSbP", "space_group": "P2_1/c", "property": "doping limits", "method": {"name": "r²SCAN supercells of the charged native defects, at one k-point, corrected for their size, and set against HSE06's band edges", "program": "VASP 6.6.1, with our DFT code for the band edges and the permittivity, and pydefect 0.10.1 for the correction", "known_error": "Where two crystals' limits differed by 0.75 eV or more, the one with the lower value had reached the higher measured carrier density in 26 of 26 p-type pairs, mostly against three oxides, and 36 of 47 n-type ones, and in wide gaps the limits can be too hopeful by 0.7 eV or more."}, "notes": ["The limits are from vacancies of Ir, Sb and P; interstitial Ir, Sb and P; the antisites Ir on Sb, Ir on P, Sb on Ir, Sb on P, P on Ir and P on Sb. Net charges are in brackets, with any spin. The elements' usual charges are no guide here, so each is taken with its electrons paired at growing charges of both signs, up to one that is too great for it, and beyond 4 only as far as its ions' full charges lead. Unpaired electrons are tried where one of those states has a level for them. A listed state needn't be the defect's stable one anywhere in the gap, and at a high charge may include carriers that the host traps beside it. A defect that rebuilds its bonds in a way that wasn't calculated may cost less, which would make a limit too hopeful. The supercell has 72 atoms, and its images lie 11.7 Å apart. There, at one mean-value k-point, away from Γ, VASP relaxed 178 defect structures with PBEsol, and then, with r²SCAN, each defect's best at each charge that it held. A relaxation stops, often at its first step in the second functional, once it is predicted to gain under 4 meV more in the first or 8 meV in the second, and that gain is counted. One that runs out of steps may have up to 50 meV left. The size correction (after Kumagai and Oba) uses a static permittivity of 24 to 25 by axis.", "A limit is the Fermi level at which the first of these native defects costs nothing, and says nothing of whether a dopant dissolves or is shallow."], "caution": "The crystal's structure or ground state is in some doubt; see the notes after the results.", "values": {"host_band_gap_eV": 1.46, "p_type_limit_above_valence_band_eV": -0.9, "n_type_limit_below_conduction_band_eV": -0.41, "growth_for_these_limits": "the best for each doping"}, "structure": {"cell": {"a": 6.246, "b": 6.19, "c": 6.265, "beta": 112.44}, "sites": [["Ir", "4e", 0.2058, 0.0168, 0.2018], ["Sb", "4e", 0.3434, 0.623, 0.1372], ["P", "4e", 0.1487, 0.136, 0.8254]], "relaxed_in": "r²SCAN", "starting_structure": "a calculated one from the Alexandria database"}, "ground_state": {"method": "r²SCAN", "program": "our DFT code", "energy_above_hull_meV_per_atom": 0, "magnetic_order": "none"}, "notes_on_the_results": {"notes": ["Aligned by the mean electrostatic potential, HSE06's valence-band top lies 0.22 eV below r²SCAN's, and its conduction-band bottom 0.14 eV above r²SCAN's, whose gap is 1.10 eV with the supercell's settings. These values leave out spin–orbit coupling, which narrows the ground state's gap by 0.05 eV. The chemical potentials are bounded by the crystal's competing phases, calculated in our DFT code with r²SCAN at 0 K. Any lower form of its own formula is ignored.", "p-type limit: −0.90 eV, counted from the valence-band top into the gap, and so inside the band. Only with the Fermi level there would interstitial Ir (3+) cost nothing. This is in the growth that favours p-type doping most, with chemical potentials, counted from the elements at 0 K, of −0.88 eV for Ir, −0.24 eV for Sb and −0.80 eV for P, in equilibrium with solid IrP₂ from the Materials Project and solid IrSb₃ from the Materials Project.", "In that growth, with the Fermi level at the valence-band top, the formation energies, in the order in which the donors would pin it, are 2.71 eV for interstitial Ir (3+), 3.77 eV for Sb on Ir (4+), 4.38 eV for P on Ir (4+), 5.79 eV for interstitial Sb (5+), 3.60 eV for the Sb vacancy (3+), 3.74 eV for Sb on Ir (3+, spin 1/2), 2.67 eV for interstitial Ir (2+, spin 1/2), 5.44 eV for interstitial Sb (4+, spin 1/2), 4.13 eV for P on Ir (3+, spin 1/2), 4.54 eV for interstitial P (3+), 3.49 eV for the Sb vacancy (2+, spin 1/2), 5.26 eV for interstitial Sb (3+), 3.86 eV for Sb on Ir (2+), 3.99 eV for P on Ir (2+), 4.18 eV for Ir on P (2+), 4.53 eV for interstitial P (2+, spin 1/2), 5.17 eV for interstitial Sb (2+, spin 1/2), 2.62 eV for interstitial Ir (+), 3.08 eV for the P vacancy (+), 3.40 eV for the Sb vacancy (+, spin 1), 3.82 eV for Ir on P (+, spin 1/2), 3.90 eV for P on Ir (+, spin 1/2), 4.03 eV for Sb on Ir (+, spin 1/2), 4.06 eV for the Ir vacancy (+), 4.60 eV for interstitial P (+) and 5.46 eV for interstitial Sb (+). Where a defect costs more at a greater charge, by these energies it never takes that charge with the Fermi level in the gap. Interstitial Ir (3+) has 3 P at 2.23 to 2.43 Å, 2 Sb at 2.48 to 2.59 Å and 1 Ir at 2.71 Å.", "n-type limit: −0.41 eV, counted from the conduction-band bottom into the gap, and so inside the band. Only with the Fermi level there would Sb on P (2−) cost nothing. This is in the same growth.", "In that growth, with the Fermi level at the conduction-band bottom, the formation energies, in the order in which the acceptors would pin it, are 0.81 eV for Sb on P (2−), 1.60 eV for the P vacancy (3−), 2.79 eV for the Sb vacancy (5−), 2.42 eV for the Sb vacancy (4−, spin 1/2), 2.29 eV for the Sb vacancy (3−, spin 1), 3.12 eV for Ir on Sb (4−), 1.57 eV for the P vacancy (2−, spin 1/2), 3.15 eV for the Ir vacancy (4−, spin 1/2), 3.48 eV for Ir on P (4−), 2.73 eV for Ir on Sb (3−, spin 1/2), 2.97 eV for the Ir vacancy (3−, spin 1), 3.17 eV for Ir on P (3−, spin 1/2), 2.47 eV for the Sb vacancy (2−, spin 1/2), 2.50 eV for Ir on Sb (2−), 2.86 eV for Ir on P (2−), 3.00 eV for the Ir vacancy (2−, spin 1/2), 4.57 eV for interstitial Ir (3−), 1.70 eV for the P vacancy (−), 5.31 eV for interstitial P (3−), 3.73 eV for P on Ir (2−), 4.46 eV for interstitial Ir (2−, spin 1/2), 2.69 eV for Ir on Sb (−, spin 1/2), 2.94 eV for the Sb vacancy (−, spin 1), 8.90 eV for interstitial Sb (3−), 3.35 eV for Ir on P (−, spin 1/2), 3.44 eV for interstitial Ir (−), 3.50 eV for the Ir vacancy (−, spin 1), 3.78 eV for P on Ir (−, spin 1/2), 8.71 eV for interstitial Sb (2−, spin 1/2), 5.02 eV for interstitial P (−) and 6.42 eV for interstitial Sb (−). Where a defect costs more at a greater charge, by these energies it never takes that charge with the Fermi level in the gap. Sb on P (2−) has 3 Ir at 2.56 Å and 1 Sb at 2.73 Å, where P had 3 Ir at 2.36 Å and 1 Sb at 2.56 Å.", "The Ir vacancy (3+), the Ir vacancy (2+), the P vacancy (3+), the P vacancy (2+), Ir on Sb (2+), Ir on Sb (+), Ir on P (4+), Ir on P (3+), Sb on P (2+), Sb on P (+), P on Sb (2+) and P on Sb (+) are left out, since each doesn't hold that charge here, and takes electrons from the valence band or from distant atoms. Interstitial P (2−), Sb on Ir (2−), Sb on Ir (−), Sb on P (4−), Sb on P (−), Sb on P (3−), P on Ir (4−), P on Ir (3−), P on Sb (2−) and P on Sb (−) are left out, since each doesn't hold that charge here, and gives electrons to the conduction band or to distant atoms. Whether a defect holds a charge was tested only in PBEsol or r²SCAN, so a state that is left out might be held with the Fermi level between r²SCAN's band edge and HSE06's. Both limits lie beyond r²SCAN's own band edges, so such a state could pin the Fermi level sooner. A hole or an electron in a wide orbital that is made of a band's own states is taken to move with that band's edge from r²SCAN to HSE06. The formation energies above include that change, which is 0.45 eV for the Ir vacancy (+), 0.22 eV for the Sb vacancy (+, spin 1), 0.89 eV for the Sb vacancy (3+), 0.67 eV for the Sb vacancy (2+, spin 1/2), 0.45 eV for the P vacancy (+), 0.22 eV for interstitial Ir (2+, spin 1/2), 0.45 eV for interstitial Sb (3+), 0.89 eV for interstitial Sb (5+), 0.22 eV for interstitial Sb (2+, spin 1/2), 0.67 eV for interstitial Sb (4+, spin 1/2), 0.45 eV for interstitial P (3+), 0.22 eV for interstitial P (2+, spin 1/2), 0.45 eV for Ir on P (2+), 0.45 eV for Sb on Ir (2+), 0.45 eV for Sb on Ir (4+), 0.45 eV for Sb on Ir (3+, spin 1/2), 0.22 eV for Sb on Ir (+, spin 1/2), 0.45 eV for P on Ir (2+), 0.89 eV for P on Ir (4+), 0.22 eV for P on Ir (+, spin 1/2), 0.67 eV for P on Ir (3+, spin 1/2), 0.14 eV for the Ir vacancy (3−, spin 1), 0.41 eV for the Ir vacancy (4−, spin 1/2), 0.14 eV for the Sb vacancy (3−, spin 1), 0.55 eV for the Sb vacancy (5−), 0.41 eV for the Sb vacancy (4−, spin 1/2), 0.27 eV for the P vacancy (3−), 0.14 eV for the P vacancy (2−, spin 1/2), 0.55 eV for interstitial Ir (3−), 0.41 eV for interstitial Ir (2−, spin 1/2), 0.27 eV for interstitial Sb (−), 0.82 eV for interstitial Sb (3−), 0.68 eV for interstitial Sb (2−, spin 1/2), 0.27 eV for interstitial P (3−), 0.27 eV for Ir on Sb (4−), 0.14 eV for Ir on Sb (3−, spin 1/2), 0.27 eV for Ir on P (4−), 0.14 eV for Ir on P (3−, spin 1/2), 0.27 eV for Sb on P (2−), 0.27 eV for P on Ir (2−) and 0.14 eV for P on Ir (−, spin 1/2). Far inside a band, a charge state that wasn't calculated can form first. So may one that the defect doesn't hold at the band's edge. Such a limit can therefore be too hopeful, by up to about 1 eV.", "The remaining notes are on the crystal's structure and ground state.", "Without spin–orbit coupling, a narrow gap in r²SCAN of a compound of Sb, Te, Hg or Tl can be too wide as well as too narrow."]}, "run_times": {"this_property": ["Our DFT code, r²SCAN single point (12 atoms, 48 k-points): 11 s on 4 vCPUs (Intel Xeon).", "Our DFT code, HSE06 single point with band energies (12 atoms, 72 k-points, bands at 7 k-points): 3.3 min on 16 vCPUs (AMD EPYC).", "Our DFT code, r²SCAN single point with band energies (12 atoms, 96 k-points, bands at 4 k-points): 18 s on 4 vCPUs (AMD EPYC).", "Our DFT code, r²SCAN DFPT Γ-point phonons, permittivity and Born charges with their ground state (12 atoms, 5×5×5 k-mesh, further k-points of its own for the field's response): 1.9 min on 16 vCPUs (AMD EPYC).", "pydefect, finite-size charge corrections, 246 runs: 1 to 4 s each on 4 vCPUs, summing to 8.9 min.", "Its runs, timed or not, include those on the perfect crystal, and any on an element, but not those behind its hull of competing phases."]}}